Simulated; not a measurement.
{"formula": "La2CuMnO6", "space_group": "C2/m", "property": "dielectric response", "method": {"name": "r²SCAN+U (U = 1.7 eV on Mn) finite displacements for the vibrations and the Born charges, by forces and Berry phases, and HSE06 perturbation theory for the electronic permittivity, at 0 K, in its magnetic order and averaged over that order's domains", "program": "dft", "known_error": "In our tests of this method on magnetic insulators in which HSE06 gave a value, most of them with a U, the electronic permittivity was typically 5% from the measured one (12 crystals, whose mean errors reached 10%), and the static one typically 7% (15, many measured at room temperature, whose mean errors reached 21%)."}, "notes": ["Perturbation theory here doesn't take r²SCAN with spin, so the electronic permittivity is HSE06's, on the same structure.", "The indices and the reflectance, at normal incidence, hold well below the gap and above the vibrations, and the polarisability is by Clausius and Mossotti's relation. A single permittivity is a mean over directions, and the single index and the reflectance follow from the mean electronic permittivity. The principal indices are listed lowest first, and the birefringence is their spread.", "Tensors have x along a and y in the plane of a and b, and a Born tensor is that of the atom at its site's listed position, with a row for each direction of the field. An element's sites are numbered in the structure's order.", "The listed frequencies are harmonic, at Γ and transverse, with each degenerate set given once. Stability away from Γ wasn't calculated.", "The remaining notes are on the crystal's structure and ground state.", "r²SCAN+U can choose the wrong magnetic order, or give one to a crystal that really has none."], "caution": "Some of these results are doubtful; see the notes after them.", "values": {"static_permittivity": 23.9, "electronic_permittivity": 5.75, "ionic_permittivity": 18.2, "refractive_index": 2.4, "principal_refractive_indices": [2.355, 2.395, 2.443], "birefringence": 0.088, "reflectance_below_the_gap": 0.169, "electronic_polarisability_Å3_per_formula_unit": 17.3, "static_permittivity_tensor": [[21.7, 0, 0.6], [0, 27.1, 0], [0.6, 0, 23.0]], "electronic_permittivity_tensor": [[5.71, 0, -0.21], [0, 5.74, 0], [-0.21, 0, 5.8]], "born_charges_e": [{"site": "La", "mean": 4.34, "tensor": [[4.43, 0, -0.48], [0, 4.18, 0], [-0.03, 0, 4.39]]}, {"site": "Cu", "mean": 2.42, "tensor": [[2.45, 0, -0.54], [0, 2.52, 0], [-0.42, 0, 2.29]]}, {"site": "Mn", "mean": 4.5, "tensor": [[3.98, 0, -0.73], [0, 4.56, 0], [0.2, 0, 4.96]]}, {"site": "O1", "mean": -2.68, "tensor": [[-3.64, 0, 0.28], [0, -2.1, 0], [-0.28, 0, -2.29]]}, {"site": "O2", "mean": -2.56, "tensor": [[-2.0, -0.36, 0.42], [-0.1, -2.81, 0.95], [0.21, 0.77, -2.86]]}], "infrared_active_frequencies_cm-1": [142, 159, 173, 204, 232, 293, 298, 306, 375, 390, 402, 406, 546, 553, 584], "permittivity_that_each_adds": [4.48, 1.51, 2.11, 2.85, 0.76, 0.43, 1.51, 0.09, 0.38, 0.69, 1.11, 0.65, 0.53, 0.67, 0.4], "other_optical_frequencies_cm-1": [91, 113, 126, 158, 162, 265, 379, 416, 424, 478, 489, 646], "highest_polar_longitudinal_frequency_cm-1": 711}, "structure": {"cell": {"a": 9.728, "b": 5.364, "c": 5.434, "beta": 123.65}, "sites": [["La", "4i", 0.2514, 0, 0.7604], ["Cu", "2a", 0, 0, 0], ["Mn", "2d", 0, 0.5, 0.5], ["O", "4i", 0.2716, 0, 0.3449], ["O", "8j", 0.0422, 0.2522, 0.7885]], "relaxed_in": "r²SCAN+U (U = 1.7 eV on Mn)", "starting_structure": "a calculated one from the Alexandria database"}, "ground_state": {"method": "r²SCAN+U", "program": "dft", "energy_above_hull_meV_per_atom": 0, "magnetic_order": "antiferromagnetic"}, "notes_on_the_results": {"notes": ["Of the 18.2 that the ions add to the mean permittivity, 4.48 comes from the vibration at 142 cm⁻¹ (kinetic energy 42% La, 30% O, 14% Cu and 13% Mn), 2.85 from that at 204 cm⁻¹ (44% Cu, 36% O and 14% Mn) and 2.11 from that at 173 cm⁻¹ (41% La, 26% Cu, 19% O and 13% Mn). The polar vibrations' mean frequency, weighted by what each adds and taken over inverse squares, is 194 cm⁻¹.", "The lowest optical vibration's kinetic energy is 100% O, and the highest one's 100% O.", "Where the gap without exact exchange is narrow or closed, as it is here, HSE06's electronic permittivity can be far off.", "Whether it has a gap depends on its magnetic state, since it is a metal in at least one other that was tried.", "The structure's symmetry forbids piezoelectricity.", "For comparison, the crystal was relaxed again and calculated wholly in PBEsol, with a U of 7 eV on Cu and 3.9 eV on Mn. Its volume there is 0.9% smaller. Its gap on the k-mesh is then 1.20 eV. That gives a mean electronic permittivity of 7.20 and a static one of 25.1, with the lowest vibration at 107 cm⁻¹. That relaxation, and any run in PBEsol with phonons or Berry phases, count in this record's times, but not in its values.", "The remaining notes are on the crystal's structure and ground state.", "The crystal's relaxation began in space group R-3 with 10 atoms in the primitive cell, and didn't keep that symmetry.", "The crystal has moments on Cu, which has no U, and in our tests on such compounds the gap in r²SCAN+U was typically a third of HSE06's."]}, "run_times": {"this_property": ["r²SCAN+U finite-difference Γ-point phonons with their ground state (20 atoms, 150 k-points, spin-polarised): 22 min on 16 vCPUs (Intel Xeon).", "r²SCAN+U single point with Berry-phase polarisation, 31 runs (20 atoms, 245 k-points, spin-polarised): 40 s to 2.7 min each on 16 vCPUs, summing to 52 min.", "HSE06 single point (20 atoms, 36 k-points, spin-polarised): 27 min on 16 vCPUs (Intel Xeon).", "HSE06 DFPT permittivity and Born charges with their ground state (20 atoms, 36 k-points, further k-points of its own for the field's response, spin-polarised): 32 min on 32 vCPUs (Intel Xeon).", "PBEsol+U single point, 4 runs (20 atoms, spin-polarised): from 11 s (24 k-points, light settings) to 27 s (36 k-points) on 4 vCPUs (AMD EPYC), summing to 70 s.", "PBEsol+U search for the lowest filling of the orbitals, 2 runs (20 atoms, 12 k-points, spin-polarised, light settings): 8 to 20 s each on 4 vCPUs (AMD EPYC).", "PBEsol+U relaxation, 2 runs (20 atoms, spin-polarised): 19 s (36 k-points, 7 steps) and 21 s (150 k-points, 2 steps) on 16 vCPUs (AMD EPYC).", "PBEsol+U single point with band energies, 2 runs (20 atoms, 150 k-points, spin-polarised): 20 s (bands at 36 k-points) and 29 s (bands at 143 k-points) on 16 vCPUs (AMD EPYC).", "PBEsol+U DFPT Γ-point phonons, permittivity and Born charges with their ground state (20 atoms, 64 k-points, further k-points of its own for the field's response, spin-polarised): 99 s on 16 vCPUs (AMD EPYC).", "Together these used 45 vCPU-hours."]}}